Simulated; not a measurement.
{"formula": "NaEu2Te3", "space_group": "C2/c", "property": "relaxed structure and formation energy", "method": {"name": "r²SCAN+rVV10", "program": "dft"}, "notes": ["A learned potential took the relaxation's first steps, and DFT finished it. No distortion of lower symmetry was looked for, except any that an order of spins or orbitals brings, so the crystal may be unstable against one.", "The values with spin–orbit coupling rest on a further run, with no atom moved and the spins started along c. All the others leave it out.", "The hull is built from a list of measured and predicted phases of these elements, in the same method. Most of those were relaxed by a learned potential and then loosely by DFT, which in a few left the potential's cell as it was.", "The states at the Fermi level are averaged over about 0.1 eV.", "A label such as Eu1 counts that element's sites, in the structure's order.", "Our list of phases has no other structure of this formula, so none was compared.", "r²SCAN can make the volume of a compound of divalent Eu 5% too small."], "caution": "Some of these results are doubtful; see the notes after them.", "values": {"formation_energy_eV_per_atom": -1.634, "energy_above_hull_meV_per_atom": 5, "cohesive_energy_eV_per_atom": 3.87, "band_gap_eV": 0.0, "states_at_fermi_level_per_eV_per_atom": 1.02, "unenhanced_sommerfeld_coefficient_mJ_per_K2_per_mol_of_atoms": 2.41, "density_g_per_cm3": 5.92, "volume_Å3_per_atom": 33.17, "magnetic_order": "ferromagnetic", "kind_of_order_is_decided_in_this_method": true, "net_moment_μB_per_formula_unit": 13.0, "formation_energy_with_spin_orbit_eV_per_atom": -1.641, "band_gap_with_spin_orbit_eV": 0.0, "states_at_fermi_level_with_spin_orbit_per_eV_per_atom": 1.4, "dimensions_of_bonding": 3, "is_polar": false, "nearest_neighbours_Å": {"Eu–Te": 3.17, "Na–Te": 3.22}, "neighbours": {"Na": "6 Te (2 at 3.22, 2 at 3.24 and 2 at 3.26 Å) [NaTe₆ octahedron]", "Eu1": "6 Te (4 at 3.20 and 2 at 3.22 Å) [EuTe₆ octahedron]", "Eu2": "6 Te (2 at 3.17, 2 at 3.20 and 2 at 3.21 Å) [EuTe₆ octahedron]", "Te1": "4 Eu (2 at 3.20 and 2 at 3.22 Å) and 2 Na at 3.22 Å", "Te2": "4 Eu (1 at 3.17, 2 at 3.20 and 1 at 3.21 Å) and 2 Na at 3.24 and 3.26 Å"}, "lowest_mixture_of_other_formulas": [{"formula": "NaEu4Te5", "space_group": "Immm", "share_of_atoms": 0.833, "formation_energy_eV_per_atom": -1.797, "structure_is_by_analogy": true}, {"formula": "Na2Te", "space_group": "Fm-3m", "share_of_atoms": 0.1, "formation_energy_eV_per_atom": -1.104, "structure_is_from": "the Materials Project"}, {"formula": "NaTe3", "space_group": "P-3c1", "share_of_atoms": 0.067, "formation_energy_eV_per_atom": -0.471, "structure_is_from": "the Materials Project"}], "energy_above_that_mixture_meV_per_atom": 5}, "structure": {"cell": {"a": 7.858, "b": 13.649, "c": 7.883, "beta": 109.69}, "sites": [["Na", "4e", 0, 0.5829, 0.25], ["Eu", "4e", 0, 0.2523, 0.25], ["Eu", "4e", 0, 0.9159, 0.25], ["Te", "4c", 0.25, 0.25, 0], ["Te", "8f", 0.2428, 0.0849, 0.5001]], "relaxed_in": "r²SCAN+rVV10", "before_relaxation": {"source": "a guess, made by putting other elements into another crystal's structure, and relaxing or resizing it with learned potentials", "space_group": "C2/c", "cell": {"a": 7.97, "b": 13.707, "c": 7.934, "beta": 109.58}, "sites": [["Na", "4e", 0, 0.5823, 0.25], ["Eu", "4e", 0, 0.2539, 0.25], ["Eu", "4e", 0, 0.9159, 0.25], ["Te", "4c", 0.25, 0.25, 0], ["Te", "8f", 0.2397, 0.086, 0.4992]]}}, "notes_on_the_results": {"notes": ["Through its 6 Te, Na shares edges with 2 Na and 10 Eu, and corners with 2 Na (Na–Te–Na 180°) and 4 Eu. Through its 6 Te, each Eu shares edges with 5 Na and 7 Eu, and corners with 2 Na and 4 Eu (Eu–Te–Eu 177 to 180°).", "The formation energy is relative to bcc Na, distorted bcc Eu (antiferromagnetic in r²SCAN+rVV10) and trigonal Te.", "The relaxed crystal is itself among the listed phases, one built by analogy with a form of NaSm₂Se₃.", "It has no gap, as the valence and conduction bands overlap, by at least 0.53 eV. r²SCAN puts europium's filled 4f states too high, which often closes a gap, and then makes its magnetic order unreliable. In that functional the crystal's electrons nearly fill whole bands, so the real one may well be a semiconductor.", "Spin–orbit coupling's change in the states at the Fermi level is so large that it may come from a sharp peak in the density of states, and is then unreliable.", "r²SCAN+rVV10 can choose the wrong magnetic order in a metal."], "on_the_method": {"known_error": "On compounds with a large volume per atom in our tests, it missed measured formation enthalpies by 0.06 eV per atom and volumes by 1.7% on average. Its competing phases and elements may have used any of our builds. Put on one zero, their energies agreed within 0.13 meV per atom in nine of ten, but about one magnetic run in fifty ended in another state."}}, "run_times": {"relaxation_and_ground_state": ["The learned potential PET-OMat, first guess at the structure, which DFT may not use (12 atoms): 9 s on 4 vCPUs (AMD EPYC).", "r²SCAN+rVV10 single point (12 atoms, 3×3×3 k-mesh, spin-polarised): 42 s on 4 vCPUs (Intel Xeon).", "r²SCAN+rVV10 single point, 28 runs (spin-polarised): from 16 s (12 atoms, 100 k-points, light settings) to 5.3 min (24 atoms, 144 k-points) on 16 vCPUs (Intel Xeon), summing to 41 min.", "r²SCAN+rVV10 relaxation, 2 runs (spin-polarised, 4 steps): 58 s (12 atoms, 96 k-points) and 9.9 min (24 atoms, 144 k-points) on 16 vCPUs (Intel Xeon).", "r²SCAN+rVV10 single point with band energies, 2 runs (12 atoms, 288 k-points, spin-polarised): 71 s (bands at 17 k-points) and 2.1 min (bands at 185 k-points) on 16 vCPUs (Intel Xeon).", "r²SCAN+rVV10 single point with density of states (12 atoms, 60 k-points, 480-point k-mesh for the density of states, spin-polarised): 28 s on 16 vCPUs (AMD EPYC).", "r²SCAN+rVV10+SOC single point with density of states (12 atoms, 60 k-points, 480-point k-mesh for the density of states): 3.1 min on 16 vCPUs (Intel Xeon).", "Together these used 16 vCPU-hours."]}}